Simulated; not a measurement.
{"fragment": "COH", "formula": "CHO", "face": "γ-TiAl(110)", "about": "Part of a network of reactions for the thermal atomic layer deposition of TiAl on itself. The slab was cut from the crystal at rev-vdW-DF2's lattice (a = 2.808, c = 4.064 Å), and is 8.4 Å thick, with its lowest 57% of atoms held and Al outermost. Its indices are those of the usual four-atom cell, whose a is √2 times that one. In rev-vdW-DF2 it had the lowest surface energy, by only 1 to 3%, of 8 endings of 5 low-index faces that aren't polar, each in its smallest cell, at chemical potentials midway between those of the film's equilibria with its two neighbouring solids. In rev-vdW-DF2's tests of this slab with Cl, CO and an adatom, a finer k-mesh than the energies' moved an energy of adsorption by up to 0.02 eV (1.3%), a wider cell (where the site was the same) by 0.02 eV (1.4%), and more held layers by 0.09 eV (6.0%), where the percentages are of those energies' mean size. The film is taken to be this form of the crystal, though it may grow in another, or be amorphous. The clean slab has no moment in rev-vdW-DF2, but r²SCAN+rVV10 has a magnetic state that is 5 meV an atom lower, which isn't used.", "method": "Plane-wave PAW DFT. rev-vdW-DF2 made the structures and vibrations, from starts that learned potentials proposed, and r²SCAN+rVV10, optB88-vdW and RPBE are single points on those structures. optB88-vdW is close kin to rev-vdW-DF2, so their agreement shows little, and RPBE has no dispersion, so it binds large fragments too weakly. A star marks what is adsorbed. Each fragment is alone in its cell on a clean face, where a film that grows is crowded and rough. Energies are electronic, with no zero-point energy unless they say so. The slab is Al48Ti36, with its lowest 48 atoms held, in a cell of 1.37 nm² by 25 Å, with a dipole correction. Its k-mesh is 2×2 shifted for structures and 3×3 for energies, which are extrapolated from a Gaussian smearing of 0.2 eV. Each energy had a search for lower electronic states. rev-vdW-DF2's also tested for a magnet, and the other methods have spin only where it found one. Free molecules and solids were relaxed in rev-vdW-DF2 too, in cells and meshes of their own, and each method has one cutoff for them and the slab. Atoms count as bonded within 1.22 times the sum of their covalent radii plus 0.1 Å, and hollows of different stacking aren't told apart. Wavenumbers are with the slab held still, so by the reduced mass the stretch of a bond to one of its atoms is too low, by up to about half where that atom is much the lighter.", "search": "The learned potential PET-MAD relaxed 40 starts, which were made by docking it at random sites. It then tried 16 changes to the lowest. Another learned potential relaxed 96 more starts. DFT relaxed 4 of the proposed structures.", "known_errors": ["Against 9 binding energies of H, O and small molecules on Ru, Rh and Ir, derived from measurements, the mean absolute error was 0.33 eV (29% of the mean size) in rev-vdW-DF2, 0.49 (43%) in r²SCAN+rVV10, 0.33 (29%) in optB88-vdW and 0.29 (25%) in RPBE. In rev-vdW-DF2, all of them were too strong. RPBE's error is mostly that of NH₃ and two alkanes, which it binds too weakly or not at all. In rev-vdW-DF2, 7 differences between them of over 0.2 eV (0.61 on average) were 25% off, and 100% had the right sign. So rev-vdW-DF2 missed our pass mark (0.2 eV and 25%, with differences under 50% off and 85% right in sign). Trends between faces are barely tested. No measured case had a halogen, a precursor or a large ligand, or was on Mo or a compound.", "A random 75 early fragments were searched again, about three times as hard and from another seed. In rev-vdW-DF2 that found a state over 0.1 eV lower (3% of a mean formation energy) in 6 of them, by at most 0.8 eV. The larger ones among them had had about 50 to 65 starts on PET-MAD, where later ones have 112."], "formation_energy_eV": {"reaction": "CH4(g) + H2O(g) → COH* + 2.5 H2(g)", "rev-vdW-DF2": 1.5, "r²SCAN+rVV10": 1.66, "optB88-vdW": 1.45, "RPBE": 2.2, "range": "0.75 eV, 44% of their mean size (0.21 eV without RPBE)", "signs": "agree"}, "in_rev-vdW-DF2": {"bonded": "C to 2 Al and 2 Ti; O to 1 Al", "bonds_to_the_slab_Å": {"C1–Ti(s)": [2.05, 2.1], "C1–Al(s)": [2.06, 2.11], "O2–Al(s)": [2.04]}, "own_bonds_Å": {"C1–O2": 1.52, "O2–H3": 0.98}, "bader_charge_e": -1.98, "bader_charges_e": {"C1": -1.4, "O2": -1.12, "H3": 0.54}, "work_function_eV": {"clean": 4.29, "with_it": 4.17}, "d_band_centre_of_the_bonded_atoms_when_clean_eV": 1.13, "largest_move_of_a_slab_atom_Å": 0.17, "wavenumbers_cm-1": "166 208 323 345 522 666 721 1083 3451", "poses_and_their_eV_above_it_on_the_structures_mesh": [["C to 2 Al and 2 Ti; O to 1 Al", 0.0], ["C to 2 Al and 2 Ti", 0.08]], "structure_Å": "C1 0.00 0.00 0.25; O2 0.68 -0.03 1.61; H3 0.55 -0.94 1.97; Ti(s) 0.03 -1.43 -1.28; Ti(s) 0.05 1.38 -1.27; Al(s) -2.06 -0.01 0.07; Al(s) 2.10 -0.01 0.15"}, "run_times": ["a search for a fragment's poses with the learned potential PET-MAD (87 atoms): 353 s on 16 vCPUs (Intel Xeon).", "relaxations with a learned potential, and not DFT (87 atoms): 15 s on one shared H100.", "rev-vdW-DF2 relaxation of a slab, 5 runs (84 to 87 atoms): 24 to 221 s each on 16 vCPUs (AMD EPYC, Intel Xeon).", "rev-vdW-DF2 single point on a slab, with a search for lower electronic states, 4 runs (84 to 87 atoms): 22 to 848 s each on 16 vCPUs (AMD EPYC, Intel Xeon).", "r²SCAN+rVV10 single point on a slab, with a search for lower electronic states, 2 runs (84 to 87 atoms): 85 to 141 s each on 16 vCPUs (AMD EPYC).", "optB88-vdW single point on a slab, with a search for lower electronic states, 2 runs (84 to 87 atoms): 35 to 50 s each on 16 vCPUs (AMD EPYC).", "RPBE single point on a slab, with a search for lower electronic states, 2 runs (84 to 87 atoms): 26 to 66 s each on 16 vCPUs (AMD EPYC, Intel Xeon).", "rev-vdW-DF2 force constants of an adsorbate by finite differences in the DFT code (87 atoms): 451 s on 16 vCPUs (Intel Xeon)."]}